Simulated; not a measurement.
{"formula": "Ag2Al2Te3S", "space_group": "C2", "property": "point defect", "of": {"defect": "Ag vacancy"}, "method": {"name": "DD-RSH-CAM supercell at one k-point, with the atoms held where r²SCAN+rVV10 left them after a search in PBEsol, and corrected for its size", "program": "VASP 6.6.1, with our DFT code for the band gap and the permittivities, and pydefect 0.10.1 for the correction", "known_error": "This sort of defect wasn't checked systematically, but donors' levels deeper than 0.1 eV were 0.4 eV from measured ones on average, and anion vacancies' 0.2 eV."}, "notes": ["Charges from +1 to −1 were calculated, in a supercell of 48 atoms whose images lie 11.5 Å apart. There, at one mean-value k-point, away from Γ, VASP relaxed six defect structures with PBEsol, and then, with r²SCAN+rVV10, the best at each charge that the defect held. A relaxation stops, often at its first step in the second functional, once it is predicted to gain under 4 meV more in the first or 8 meV in the second, and that gain is counted. One that runs out of steps may have up to 50 meV left. The size correction (after Kumagai and Oba) uses a static permittivity of 8.9 to 9.5 by axis.", "The remaining notes are on the crystal's structure and ground state.", "r²SCAN+rVV10 puts Cu's and Ag's filled d levels too high, so such a compound's gap is typically 0.6 to 1.1 eV too narrow, and can close."], "caution": "Some of these results are doubtful; see the notes after them.", "values": {"stable_charges": null, "transition_levels": null}, "structure": {"cell": {"a": 12.931, "b": 6.252, "c": 6.12, "beta": 116.75}, "sites": [["Ag", "4c", 0.1121, 0, 0.8313], ["Al", "4c", 0.1183, 0.4647, 0.3849], ["Te", "2a", 0, 0.7032, 0], ["Te", "4c", 0.2476, 0.2207, 0.2635], ["S", "2b", 0, 0.2751, 0.5]], "relaxed_in": "r²SCAN+rVV10", "starting_structure": "a calculated one, made by putting other elements into a structure from the Materials Project or the Crystallography Open Database and relaxing it with the learned potential PET-OMat"}, "ground_state": {"method": "r²SCAN+rVV10", "program": "our DFT code", "energy_above_hull_meV_per_atom": 37, "magnetic_order": "none"}, "notes_on_the_results": {"notes": ["VASP then ran DD-RSH-CAM on two of the defect's structures and on the perfect cell, with the atoms held. Those are the states that were stable in r²SCAN or might become so, and the hybrid hasn't tested any other charge. The valence-band top is the perfect cell's highest level, moved by r²SCAN's step from its k-point to the true top, and the gap of 2.5 eV is DD-RSH-CAM's by our DFT code. These values leave out spin–orbit coupling, which narrows the ground state's gap by 0.09 eV. DD-RSH-CAM's share of exact exchange falls from 100% at short range to 14% at long range, which is the inverse of the crystal's electronic permittivity, and is half way between at 0.4 Å.", "Its levels in DD-RSH-CAM aren't settled, since at a charge of 0 a carrier has a wide orbital, which in so small a cell gains up to 0.2 eV too much by exchange with itself.", "Counting from the valence-band top, the study from r²SCAN+rVV10's energies, in HSE06's gap of 2.2 eV, has (0/−1) shallow, about 0.067 eV from the valence-band top by a hydrogen-like model.", "These further numbers aren't settled. By DD-RSH-CAM's own states, at 0 and −1, (0/−1) lies 0.22 eV above the valence-band top. The energy of so spread a hole depends on the cell. At its one k-point, the perfect crystal's highest filled level lies 0.19 eV below the valence-band top, and the hole gains up to 0.23 eV by exchange with itself."]}, "run_times": {"this_property": ["Our DFT code, r²SCAN DFPT permittivity and Born charges with their ground state (8 atoms, 72 k-points, further k-points of its own for the field's response): 35 s on 16 vCPUs (AMD EPYC).", "Our DFT code, RPA@r²SCAN dielectric matrix at one q-point with its ground state (8 atoms, 4 k-points, 922 empty bands, 150 eV screening cutoff): 51 s on 16 vCPUs (Intel Xeon).", "Our DFT code, DD-RSH-CAM single point (8 atoms, 50 k-points): 97 s on 16 vCPUs (AMD EPYC).", "Our DFT code, DD-RSH-CAM's screened stand-in single point with band energies (8 atoms, 50 k-points, bands at 4 k-points): 99 s on 16 vCPUs (AMD EPYC).", "Our DFT code, r²SCAN single point, 2 runs (8 atoms): 8 s (48 k-points) and 11 s (180 k-points) on 4 vCPUs.", "Our DFT code, r²SCAN single point with band energies, 3 runs (8 atoms): from 8 s (48 k-points, bands at 5 k-points) to 20 s (48 k-points, bands at 106 k-points) on 4 vCPUs, summing to 36 s.", "Our DFT code, HSE06 single point with band energies (8 atoms, 50 k-points, bands at 4 k-points): 2.2 min on 16 vCPUs (AMD EPYC).", "Our DFT code, r²SCAN DFPT Γ-point phonons, permittivity and Born charges with their ground state (8 atoms, 72 k-points, further k-points of its own for the field's response): 76 s on 16 vCPUs (Intel Xeon).", "pydefect, finite-size charge corrections, 6 runs: 2 to 3 s each on 4 vCPUs (AMD EPYC), summing to 14 s.", "Its runs, timed or not, include those on the perfect crystal, and the semilocal search for the defect's structures."]}}